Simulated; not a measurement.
{"formula": "Rb3AcPu2Te6", "space_group": "C2/m", "property": "Bader charges", "method": {"name": "r²SCAN+rVV10, with Bader's analysis of the density", "program": "our DFT code", "known_error": "In our tests on over 100 crystals, our DFT code's and VASP's mean charges of an element differed by 0.01 e in the median, and by about 0.3 e at most, in perchlorates, where our DFT code's match a calculation with all the electrons."}, "notes": ["A Bader charge is not an oxidation state: in a salt it's usually smaller, and in an alloy it also counts how the atoms share the space.", "Our own script averages the atoms' charges, and gives any maximum of the density on a bond between two like atoms of a non-metal or metalloid to those atoms.", "The values leave out spin–orbit coupling.", "The remaining notes are on the crystal's structure and ground state.", "A partly filled 5f shell has several states in r²SCAN, and a calculation can end in one that is up to 0.1 eV per atom above the lowest, with another gap and another ranking of the magnetic orders.", "r²SCAN+rVV10 can choose the wrong magnetic order, or give one to a crystal that really has none."], "caution": "The crystal's structure or ground state is in some doubt; see the notes after the results.", "structure": {"cell": {"a": 8.168, "b": 14.03, "c": 8.819, "beta": 107.91}, "sites": [["Rb", "2a", 0, 0, 0], ["Rb", "4g", 0, 0.3371, 0], ["Ac", "2d", 0, 0.5, 0.5], ["Pu", "4h", 0, 0.167, 0.5], ["Te", "4i", 0.2227, 0, 0.7068], ["Te", "8j", 0.2425, 0.3266, 0.7086]], "relaxed_in": "r²SCAN+rVV10", "starting_structure": "a calculated one from the Alexandria database"}, "values": {"mean_charges_e": {"Rb": 0.78, "Ac": 1.91, "Pu": 1.64, "Te": -1.26}, "mean_basin_volumes_Å3": {"Rb": 30.3, "Ac": 27.5, "Pu": 23.9, "Te": 52.4}}, "ground_state": {"method": "r²SCAN+rVV10", "program": "our DFT code", "energy_above_hull_meV_per_atom": 4, "magnetic_order": "ferromagnetic"}, "notes_on_the_results": {"notes": ["The remaining notes are on the crystal's structure and ground state.", "The ground state's moments on plutonium are the spins alone, without the orbital moments that spin–orbit coupling brings. The real moments on plutonium, and their order, may be quite different, or they may vanish.", "The gap depends on the magnetic order: on the k-points of the final runs in r²SCAN+rVV10, an order with opposed spins at +2.7 meV per Pu has a gap about 0.4 eV wider than the given order's.", "In r²SCAN+rVV10, a gap as narrow as this crystal's is often half the real one, or less."]}, "run_times": {"this_property": ["Our DFT code, r²SCAN+rVV10 single point with Bader charges (12 atoms, 100 k-points, spin-polarised): 67 s on 16 vCPUs (AMD EPYC)."]}}